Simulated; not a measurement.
{"formula": "CuCoIrO6", "space_group": "P-1", "property": "altermagnetism and spin splitting", "method": {"name": "r²SCAN+U (U = 3 eV on Cu and 2.3 eV on Co)", "program": "dft", "known_error": "Its classing of a given order agreed with a second analysis for all 137 antiferromagnets in our tests, so it is as sure as the calculated order and structure."}, "notes": ["These values belong to the calculated collinear order, which may well not be the real one, and another order would have others.", "The values leave out spin–orbit coupling.", "The remaining notes are on the crystal's structure and ground state.", "The magnetic orders were compared without spin–orbit coupling, which is strong on Ir, and can change which is lowest.", "r²SCAN+U can choose the wrong magnetic order, or give one to a crystal that really has none.", "With a U, an order of the d orbitals can distort a crystal far more than it really does."], "caution": "The crystal's structure or ground state is in some doubt; see the notes after the results.", "values": {"is_altermagnet": false, "largest_spin_moment_within_a_sphere_μB": 0.68, "best_other_order_less_best_altermagnet_meV_per_magnetic_atom": -19}, "structure": {"cell": {"a": 4.853, "b": 4.877, "c": 8.659, "alpha": 92.13, "beta": 92.17, "gamma": 117.65}, "sites": [["Cu", "1a", 0, 0, 0], ["Cu", "1b", 0, 0, 0.5], ["Co", "2i", 0.3289, 0.6783, 0.2501], ["Ir", "2i", 0.3356, 0.6613, 0.7504], ["O", "2i", 0.0083, 0.6488, 0.8672], ["O", "2i", 0.011, 0.6671, 0.3717], ["O", "2i", 0.3368, 0.9924, 0.1282], ["O", "2i", 0.349, 0.9892, 0.6321], ["O", "2i", 0.3703, 0.383, 0.367], ["O", "2i", 0.3784, 0.3657, 0.8679]], "relaxed_in": "r²SCAN+U (U = 3 eV on Cu and 2.3 eV on Co)", "starting_structure": "a calculated one from the Alexandria database"}, "ground_state": {"method": "r²SCAN+U", "program": "dft", "energy_above_hull_meV_per_atom": 120, "magnetic_order": "antiferromagnetic"}, "notes_on_the_results": {"notes": ["In the calculated order, spins are opposed in all of the Cu1–Ir pairs at 3.47 Å and in half of the Cu2–Ir pairs at 3.48 Å. An element's sites are numbered as they come in the structure. The real crystal's pattern can be another.", "It isn't an altermagnet, since a translation takes one spin's atoms to the other's, which makes the two spins' bands the same at every k-point. Of the orders that were searched, the best altermagnet lies 19 meV per Cu or Ir atom higher. That compares the best order of each sort on the structure and k-points of the search's rougher runs, and so leaves out what each gains by relaxing.", "The remaining notes are on the crystal's structure and ground state.", "The crystal's structure is within 0.1 Å of space group C2/c.", "The crystal's relaxation began in space group P-31c with 18 atoms in the primitive cell, and didn't keep that symmetry.", "The crystal comes out as a metal with its U, which suits insulators: a U favours moments, and an order of charges or orbitals that would open a gap can be missed."]}}